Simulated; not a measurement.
{"formula": "Sr2MgH6", "space_group": "P-3m1", "property": "doping limits", "method": {"name": "r²SCAN supercells of the charged native defects, at one k-point, corrected for their size, and set against HSE06's band edges", "program": "VASP 6.6.1, with our DFT code for the band edges and the permittivity, and pydefect 0.10.1 for the correction", "known_error": "Where two crystals' limits differed by 0.75 eV or more, the one with the lower value had reached the higher measured carrier density in 26 of 26 p-type pairs, mostly against three oxides, and 36 of 47 n-type ones, and in wide gaps the limits can be too hopeful by 0.7 eV or more."}, "notes": ["The limits are from vacancies of Sr, Mg and H; interstitial Sr, Mg and H; the antisites Sr on H, Mg on H, H on Sr and H on Mg. Net charges are in brackets, with any spin. With its electrons paired, each is taken at its usual charges, or, if it has none, at growing charges of both signs, up to one that is too great for it, and beyond 4 only as far as its ions' full charges lead. Unpaired electrons are tried where one of those states has a level for them. A listed state needn't be the defect's stable one anywhere in the gap, and at a high charge may include carriers that the host traps beside it. The supercell has 54 atoms, and its images lie 9.5 Å apart. There, at one mean-value k-point, away from Γ, VASP relaxed 33 defect structures with PBEsol, and then, with r²SCAN, each defect's best at each charge that it held. A relaxation stops, often at its first step in the second functional, once it is predicted to gain under 4 meV more in the first or 8 meV in the second, and that gain is counted. One that runs out of steps may have up to 50 meV left. The size correction (after Kumagai and Oba) uses a static permittivity of 11.9 to 17.2 by axis.", "A limit is the Fermi level at which the first of these native defects costs nothing, and says nothing of whether a dopant dissolves or is shallow.", "The remaining notes are on the crystal's structure and ground state.", "The gap in r²SCAN is typically 20 to 30% too narrow, by our tests."], "caution": "Some of these results are doubtful; see the notes after them.", "values": {"host_band_gap_eV": 3.72, "p_type_limit_above_valence_band_eV": 2.08, "n_type_limit_below_conduction_band_eV": 0.55, "growth_for_these_limits": "the one that needs the least gas"}, "structure": {"cell": {"a": 5.471, "c": 4.187}, "sites": [["Sr", "2d", "1/3", "2/3", 0.2636], ["Mg", "1a", 0, 0, 0], ["H", "6i", 0.1767, 0.8233, 0.7652]], "relaxed_in": "r²SCAN", "starting_structure": "a calculated one from the Materials Project"}, "ground_state": {"method": "r²SCAN", "program": "our DFT code", "energy_above_hull_meV_per_atom": 5, "magnetic_order": "none"}, "notes_on_the_results": {"notes": ["Aligned by the mean electrostatic potential, HSE06's valence-band top lies 0.38 eV below r²SCAN's, and its conduction-band bottom 0.06 eV above r²SCAN's, whose gap is 3.28 eV with the supercell's settings. The chemical potentials are bounded by the crystal's competing phases, calculated in our DFT code with r²SCAN at 0 K, and by H₂ at 1000 K and 1 bar, with free energies from CODATA and the NIST-JANAF tables. Any lower form of its own formula is ignored. These energies put the crystal 5 meV per atom above its competing phases of other formulas, which is within the functional's error, so it is taken as level with them, which narrows the chemical potentials' range or fixes them.", "p-type limit: 2.08 eV, counted from the valence-band top into the gap. With the Fermi level there, interstitial Mg (2+) costs nothing. This is with chemical potentials, counted from the elements at 0 K, of −1.05 eV for Sr, 0.00 eV for Mg and −0.47 eV for H, in equilibrium with elemental Mg, solid SrH₂ from the Materials Project and solid SrMgH₄ from the Materials Project. By these energies the crystal can't form from H₂ at 1000 K and 1 bar (−0.71 eV for H), so the growth that needs the least of that gas is taken, whether or not it is the best. For p-type doping it is usually the worst.", "In that growth, with the Fermi level at the valence-band top, the formation energies, in the order in which the donors would pin it, are −4.15 eV for interstitial Mg (2+), −1.78 eV for the H vacancy (+), −5.22 eV for Mg on H (3+), −3.41 eV for Mg on H (2+, spin 1/2), −4.32 eV for Sr on H (3+), −2.62 eV for interstitial Sr (2+), −2.13 eV for Sr on H (2+, spin 1/2), −0.94 eV for Mg on H (+) and −0.52 eV for interstitial H (+). For Sr on H (+) there is only a rough estimate from PBEsol, by which it would pin the Fermi level later. Interstitial Mg (2+) has 6 H at 1.86 to 2.03 Å, and one Mg atom has moved 1.8 Å away from it.", "n-type limit: 0.55 eV, counted from the conduction-band bottom into the gap. With the Fermi level there, the Sr vacancy (2−) costs nothing. This is in the same growth.", "In that growth, with the Fermi level at the conduction-band bottom, the formation energies, in the order in which the acceptors would pin it, are −1.10 eV for the Sr vacancy (2−), −0.34 eV for the Mg vacancy (2−), 0.28 eV for the H vacancy (−), 1.36 eV for H on Sr (2−, spin 1/2), 0.82 eV for interstitial H (−), 1.32 eV for H on Sr (−), 1.41 eV for H on Mg (−) and 2.87 eV for the Mg vacancy (−, spin 1/2). Where a defect costs more at a greater charge, by these energies it never takes that charge with the Fermi level in the gap. For Sr on H (−) and Mg on H (−) there is only a rough estimate from PBEsol, by which each would pin the Fermi level later. Around the Sr vacancy (2−), its 12 nearest H (at first 2.56 to 2.74 Å away) move about 0.15 Å outwards.", "HSE06 often falls short in a gap this wide. DD-RSH-CAM, a hybrid whose exact exchange follows the crystal's screening in r²SCAN, puts the band edges 4.6 eV apart, by our DFT code and without spin–orbit coupling. With its edges in place of HSE06's, the same defects would give a p-type limit of 2.55 eV and an n-type limit of 0.92 eV. In our tests on four oxides and nitrides, published n-type limits lay within about 0.2 eV of DD-RSH-CAM's, and three p-type ones between the two hybrids'.", "Sr on H (3−) and Mg on H (3−) are left out, since each doesn't hold that charge here, and gives electrons to the conduction band or to distant atoms. Whether a defect holds a charge was tested only in PBEsol or r²SCAN, so a state that is left out might be held with the Fermi level between r²SCAN's band edge and HSE06's. A hole or an electron in a wide orbital that is made of a band's own states is taken to move with that band's edge from r²SCAN to HSE06. The formation energies above include that change, which is 0.38 eV for the Mg vacancy (−, spin 1/2)."]}, "run_times": {"this_property": ["Our DFT code, r²SCAN single point (9 atoms, 150 k-points): 7 s on 4 vCPUs (Intel Xeon).", "Our DFT code, HSE06 single point with band energies (9 atoms, 60 k-points, bands at 2 k-points): 7 s on 16 vCPUs (Intel Xeon).", "Our DFT code, r²SCAN single point with band energies (9 atoms, 189 k-points, bands at 4 k-points): 6 s on 4 vCPUs (Intel Xeon).", "Our DFT code, r²SCAN DFPT Γ-point phonons, permittivity and Born charges with their ground state (9 atoms, 150 k-points, further k-points of its own for the field's response): 10 s on 16 vCPUs (AMD EPYC).", "pydefect, finite-size charge corrections, 51 runs: 2 to 3 s each on 4 vCPUs, summing to 2.1 min.", "Our DFT code, r²SCAN DFPT permittivity and Born charges with their ground state (9 atoms, 150 k-points, further k-points of its own for the field's response): 8 s on 16 vCPUs (AMD EPYC).", "Our DFT code, RPA@r²SCAN dielectric matrix at one q-point with its ground state (9 atoms, 9 k-points, 974 empty bands, 150 eV screening cutoff): 10 s on 16 vCPUs (Intel Xeon).", "Our DFT code, DD-RSH-CAM single point (9 atoms, 60 k-points): 10 s on 16 vCPUs (Intel Xeon).", "Our DFT code, DD-RSH-CAM's screened stand-in single point with band energies (9 atoms, 60 k-points, bands at 2 k-points): 12 s on 16 vCPUs (Intel Xeon).", "Its runs, timed or not, include those on the perfect crystal, and any on an element, but not those behind its hull of competing phases."]}}